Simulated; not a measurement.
{"formula": "Ba2LaTaO6", "space_group": "R-3", "property": "infrared spectrum", "method": {"name": "r²SCAN, from the harmonic vibrations at Γ and the Born charges", "program": "dft", "known_error": "In our tests of r²SCAN on 200 measured infrared and Raman lines of 41 crystals, half of the frequencies were within 1.6% and nine in ten within 7%, soft ones worst, but no intensity was compared with a measurement."}, "notes": ["By symmetry, the optical modes are 4Ag + 4Eg, seen in Raman spectra alone; and 5Au + 5Eu, seen in infrared spectra alone.", "Only a few kinds of bond are examined in naming a mode's motion, so it may also stretch others.", "The lines are at their harmonic, transverse frequencies. Stability away from Γ wasn't calculated. Intensities are areas, averaged over directions and for a mole of the formula as it's written. A relative one has the largest as 100, and is null where symmetry forbids the line. Brackets give the direction of the field that is absorbed. Only the main shares of the kinetic energy are given.", "The values leave out spin–orbit coupling.", "The remaining notes are on the crystal's structure and ground state.", "In a wide-gap oxide of Ti, V, Nb, Ta, Mo or W, the gap in r²SCAN is typically 0 to 15% below the measured edge of absorption, by our tests."], "caution": "Some of these results are doubtful; see the notes after them.", "values": {"infrared_active_lines": 10, "strongest_line_cm-1": 258, "its_intensity_km_per_mol": 2812, "total_intensity_km_per_mol": 12172, "highest_polar_longitudinal_frequency_cm-1": 657, "lines": [{"frequency_cm-1": 32, "symmetry": "Eg", "relative_intensity": null, "raman_active": true, "kinetic_energy": "O 83%, Ba 17%", "motion": "turns TaO₆ groups"}, {"frequency_cm-1": 72, "symmetry": "Au (∥ c)", "relative_intensity": 27, "raman_active": false, "kinetic_energy": "Ba 49%, O 38%"}, {"frequency_cm-1": 84, "symmetry": "Ag", "relative_intensity": null, "raman_active": true, "kinetic_energy": "Ba 99%"}, {"frequency_cm-1": 107, "symmetry": "Eu (⊥ c)", "relative_intensity": 21, "raman_active": false, "kinetic_energy": "Ba 52%, O 25%, Ta 17%"}, {"frequency_cm-1": 118, "symmetry": "Eg", "relative_intensity": null, "raman_active": true, "kinetic_energy": "Ba 82%, O 18%"}, {"frequency_cm-1": 147, "symmetry": "Au (∥ c)", "relative_intensity": 23, "raman_active": false, "kinetic_energy": "La 66%, O 24%"}, {"frequency_cm-1": 154, "symmetry": "Eu (⊥ c)", "relative_intensity": 60, "raman_active": false, "kinetic_energy": "La 53%, O 41%"}, {"frequency_cm-1": 183, "symmetry": "Eu (⊥ c)", "relative_intensity": 14, "raman_active": false, "kinetic_energy": "O 74%", "motion": "bends TaO₆ groups"}, {"frequency_cm-1": 202, "symmetry": "Ag", "relative_intensity": null, "raman_active": true, "kinetic_energy": "O 100%", "motion": "turns TaO₆ groups"}, {"frequency_cm-1": 236, "symmetry": "Au (∥ c)", "relative_intensity": 32, "raman_active": false, "kinetic_energy": "Ta 57%, O 33%", "motion": "bends TaO₆ groups"}, {"frequency_cm-1": 258, "symmetry": "Eu (⊥ c)", "relative_intensity": 100, "raman_active": false, "kinetic_energy": "O 47%, Ta 41%", "motion": "bends TaO₆ groups"}, {"frequency_cm-1": 259, "symmetry": "Au (∥ c)", "relative_intensity": 0, "raman_active": false, "kinetic_energy": "O 93%", "motion": "bends TaO₆ groups"}, {"frequency_cm-1": 354, "symmetry": "Ag", "relative_intensity": null, "raman_active": true, "kinetic_energy": "O 99%", "motion": "bends TaO₆ groups"}, {"frequency_cm-1": 379, "symmetry": "Eg", "relative_intensity": null, "raman_active": true, "kinetic_energy": "O 100%", "motion": "bends TaO₆ groups"}, {"frequency_cm-1": 466, "symmetry": "Au (∥ c)", "relative_intensity": 56, "raman_active": false, "kinetic_energy": "O 99%", "motion": "stretches Ta–O antisymmetrically"}, {"frequency_cm-1": 479, "symmetry": "Eu (⊥ c)", "relative_intensity": 98, "raman_active": false, "kinetic_energy": "O 99%", "motion": "stretches Ta–O antisymmetrically"}, {"frequency_cm-1": 529, "symmetry": "Eg", "relative_intensity": null, "raman_active": true, "kinetic_energy": "O 100%", "motion": "stretches Ta–O antisymmetrically"}, {"frequency_cm-1": 785, "symmetry": "Ag", "relative_intensity": null, "raman_active": true, "kinetic_energy": "O 100%", "motion": "stretches Ta–O symmetrically"}]}, "structure": {"cell": {"a": 6.156, "c": 14.806}, "sites": [["Ba", "6c", 0, 0, 0.2525], ["La", "3a", 0, 0, 0], ["Ta", "3b", 0, 0, 0.5], ["O", "18f", 0.034, 0.4571, 0.2444]], "relaxed_in": "r²SCAN", "starting_structure": "a calculated one from the Materials Project"}, "ground_state": {"method": "r²SCAN", "program": "dft", "energy_above_hull_meV_per_atom": 0, "magnetic_order": "none"}, "notes_on_the_results": {"notes": ["The second strongest line, at 479 cm⁻¹, is 98% as strong as the strongest, so a small error could make them change places.", "The Born charges, as means over directions and each element's atoms, are 2.69 for Ba, 4.73 for La, 6.87 for Ta and −2.83 for O. A line's dipole needn't follow from the mean Born charges, since their principal values run from −4.66 to −1.81 for O."]}, "run_times": {"this_property": ["r²SCAN DFPT Γ-point phonons, permittivity and Born charges with their ground state (10 atoms, 4×4×4 k-mesh, further k-points of its own for the field's response): 21 s on 16 vCPUs (AMD EPYC)."]}}